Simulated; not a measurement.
{"fragment": "OOH", "formula": "HO2", "covered_by": "hfac*, 3 in the cell, or 1.9 a nm²", "abbreviations": {"hfac": "hexafluoroacetylacetonate, C5HO2F6"}, "face": "Ir(111)", "about": "Part of a network of reactions for the thermal atomic layer deposition of Ir on itself. The slab was cut from the crystal at rev-vdW-DF2's lattice (a = 3.859 Å), and is 11.1 Å thick, with its lowest 67% of atoms held. In rev-vdW-DF2's tests of this slab with Cl, CO and an adatom, a finer k-mesh than the energies' moved an energy of adsorption by up to 0.02 eV (1.0%), a wider cell (where the site was the same) by 0.05 eV (2.3%), and more held layers by 0.06 eV (2.9%), where the percentages are of those energies' mean size.", "method": "Plane-wave PAW DFT in our DFT code. rev-vdW-DF2 made the structures and vibrations, from starts that learned potentials proposed, and r²SCAN+rVV10, optB88-vdW and RPBE are single points on those structures. optB88-vdW is close kin to rev-vdW-DF2, so their agreement shows little. RPBE has no dispersion, so it binds large fragments too weakly, to the slab and to each other. A star marks what is adsorbed. Energies are electronic, with no zero-point energy unless they say so. PET-MAD ran with D3 dispersion. The slab is Ir150, with its lowest 100 atoms held, in a cell of 1.61 nm² by 30 Å, with a dipole correction. Its k-mesh is 2×2 shifted for structures and 3×3 shifted for energies, which are extrapolated from a Gaussian smearing of 0.2 eV. Each energy had a search for lower electronic states. rev-vdW-DF2's also tested for a magnet, and the other methods have spin only where it found one. In a bond or a structure the slab's atoms are marked (s) and the layer's (l), and z is from the slab's highest atom under the layer alone. Atoms count as bonded within 1.22 times the sum of their covalent radii plus 0.1 Å, and hollows of different stacking aren't told apart. The layer's copies are spectators, and whatever the equation names is added to them. Every structure has that same count, which stay whole on the slab but are arranged anew, and its energy is taken against the layer alone, as its own search arranged it, which needn't be the lowest way. What is added can squeeze the spectators into the rest of a small cell, which can cost more than on a wide face at this coverage. Only a metal atom that is added, bare or in a complex, may bond to spectators, and not if one of its ligands is their like. Any other bond to one counts as another species, and so as another step. Whether such a layer would form, or last at a process's temperature, isn't tested here.", "the_layer_alone_in_rev-vdW-DF2": {"copies_by_their_bonds": {"C to 1 Ir (×2); O to 1 Ir (×2)": 3}}, "known_errors": ["Against 9 binding energies of H, O and small molecules on Ru, Rh and Ir, derived from measurements, the mean absolute error was 0.33 eV (29% of the mean size) in rev-vdW-DF2, 0.49 (43%) in r²SCAN+rVV10, 0.33 (29%) in optB88-vdW and 0.29 (25%) in RPBE. In rev-vdW-DF2, all of them were too strong. RPBE's error is mostly that of NH₃ and two alkanes, which it binds too weakly or not at all. In rev-vdW-DF2, 7 differences between them of over 0.2 eV (0.61 on average) were 25% off, and 100% had the right sign. So rev-vdW-DF2 missed our pass mark (0.2 eV and 25%, with differences under 50% off and 85% right in sign). Trends between faces are barely tested. No measured case had a halogen, a precursor or a large ligand, or was on Mo or a compound.", "That check is of clean faces. Among spectators only two values were checked, water's binding among O on Ru and CO's barrier to burning among O on Rh (with 0.44 of a layer, against the measured 0.5), and the mean absolute error was 0.18 eV (20% of the mean size) in rev-vdW-DF2, 0.33 (37%) in r²SCAN+rVV10, 0.18 (21%) in optB88-vdW and 0.27 (30%) in RPBE. These are too few for a pass.", "A lower arrangement may exist. A fragment that is no step's reactant has seldom had such a start.", "Of 161 random states and tops on covered faces, a search twice as long from another seed found one lower by over 0.1 eV for 29 (18%), by 1.12 eV at most, and only a higher one for 25. It found one for 1 of the 2 that had none.", "In 14 random cases with no spin in the narrower cells, VASP's r²SCAN+rVV10 gave the saddles' heights over their two ends within 0.008 eV of this program's on average (1.0% of their mean size), and 0.04 eV at worst."], "search": "The learned potential PET-MAD relaxed 73 starts, and then 32 changes to the lowest. Some were set aside, as it broke up (32 starts); it bonded to a spectator (3 starts). Another learned potential relaxed the lowest again. DFT relaxed 4 of the proposed structures.", "outcome": "No minimum was found in which it and the layer both stay whole, with no bond between them that would count as another species. In rev-vdW-DF2 the lowest of the starts that broke gave OH* + O*.", "run_times": ["a search for a fragment's layers with the learned potential PET-MAD (234 atoms): 5,997 s on 16 vCPUs (AMD EPYC).", "anneals by molecular dynamics, and relaxations with a learned potential, and not DFT (192 atoms): 169 s on one shared H100.", "relaxations with a learned potential, and not DFT, 2 runs (192 to 195 atoms): 1 to 3 s each on one shared H100.", "rev-vdW-DF2 relaxation of a slab in our DFT code, 8 runs (192 to 195 atoms): 476 to 2,769 s each on 16 vCPUs (AMD EPYC, Intel Xeon).", "a run of our DFT code that needed more memory, 2 runs (192 atoms): 425 to 481 s each on 16 vCPUs (AMD EPYC).", "a run of our DFT code that needed more memory (192 atoms): 1,212 s on 32 vCPUs (AMD EPYC).", "rev-vdW-DF2 single point on a slab in our DFT code, with a search for lower electronic states (192 atoms): 1,584 s on 60 vCPUs (Intel Xeon).", "a search for a fragment's poses with the learned potential PET-MAD (153 atoms): 370 s on 16 vCPUs (AMD EPYC).", "a search for a fragment's poses among spectators with the learned potential PET-MAD (195 atoms): 1,527 s on 16 vCPUs (Intel Xeon).", "rev-vdW-DF2 single point on a slab in our DFT code, with a search for lower electronic states (192 atoms): 1,171 s on 32 vCPUs (AMD EPYC).", "r²SCAN+rVV10 single point on a slab in our DFT code, with a search for lower electronic states (192 atoms): 1,039 s on 16 vCPUs (AMD EPYC).", "optB88-vdW single point on a slab in our DFT code, with a search for lower electronic states (192 atoms): 357 s on 16 vCPUs (AMD EPYC).", "RPBE single point on a slab in our DFT code, with a search for lower electronic states (192 atoms): 304 s on 16 vCPUs (AMD EPYC).", "rev-vdW-DF2 single point on a slab in our DFT code, with a search for lower electronic states (192 atoms): 203 s on 16 vCPUs (AMD EPYC)."]}